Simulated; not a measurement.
{"formula": "Ba5La3Se8", "space_group": "R-3m", "property": "electric field gradients and quadrupole couplings", "method": {"name": "r²SCAN+rVV10", "program": "dft", "known_error": "In our tests on 74 crystals, 83 quadrupole couplings of various elements lay typically 10% from the measured ones, and within 25% four times in five, though small ones can be far off."}, "notes": ["The gradients are for atoms at rest. Vzz is the tensor's principal value of largest size. A coupling is the size of eQVzz/h, for the isotope's tabulated quadrupole moment Q (Stone, IAEA, INDC(NDS)-0833, 2021). A site's number counts its element's sites in the structure's order."], "values": {"sites": {"Ba1": {"Vzz_1e21_V_per_m2": 3.11, "asymmetry": 0.0, "isotope": "137Ba", "quadrupole_coupling_size_MHz": 17.7, "highest_NQR_line_MHz": 8.87}, "Ba2": {"Vzz_1e21_V_per_m2": -3.95, "asymmetry": 0.0, "isotope": "137Ba", "quadrupole_coupling_size_MHz": 22.6, "highest_NQR_line_MHz": 11.3}, "Ba3": {"Vzz_1e21_V_per_m2": -2.5, "asymmetry": 0.73, "isotope": "137Ba", "quadrupole_coupling_size_MHz": 14.2, "highest_NQR_line_MHz": 7.72}, "La": {"Vzz_1e21_V_per_m2": 1.77, "asymmetry": 0.72, "Vzz_axis": "at 69° to its shortest bond (to Se)", "isotope": "139La", "quadrupole_coupling_size_MHz": 8.82, "highest_NQR_line_MHz": 1.79}, "Se1": {"Vzz_1e21_V_per_m2": -0.45, "asymmetry": 0.0}, "Se2": {"Vzz_1e21_V_per_m2": -3.58, "asymmetry": 0.12}}}, "structure": {"cell": {"a": 8.978, "c": 22.293}, "sites": [["Ba", "3a", 0, 0, 0], ["Ba", "3b", 0, 0, 0.5], ["Ba", "9d", 0.5, 0, 0.5], ["La", "9e", 0.5, 0, 0], ["Se", "6c", 0, 0, 0.2574], ["Se", "18h", 0.1609, 0.8391, 0.589]], "relaxed_in": "r²SCAN+rVV10", "starting_structure": "a calculated one from the Alexandria database"}, "ground_state": {"method": "r²SCAN+rVV10", "program": "dft", "energy_above_hull_meV_per_atom": 33, "magnetic_order": "none"}, "notes_on_the_results": {"notes": ["At Ba1, Ba2, Ba3, Se1 and Se2, a coarser mesh of k-points may change the gradient by up to a quarter, or by 0.04 × 10²¹ V/m² where it is small."]}, "run_times": {"this_property": ["r²SCAN+rVV10 single point with electric field gradients, 2 runs (16 atoms): 12 s (6×6×6 k-mesh) and 13 s (7×7×7 k-mesh) on 16 vCPUs (AMD EPYC)."]}}